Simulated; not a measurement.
{"formula": "BaGa2Sn2", "space_group": "I4/mmm", "property": "relaxed structure and formation energy", "method": {"name": "r²SCAN", "program": "dft", "known_error": "On alloys and other crystals with few anions or none in our tests, it missed measured formation enthalpies by 0.05 eV per atom and volumes by 1.5% on average. Its competing phases and elements may have used any of our builds. Put on one zero, their energies agreed within 0.13 meV per atom in nine of ten, but about one magnetic run in fifty ended in another state."}, "notes": ["A learned potential took the relaxation's first steps, and DFT finished it. No distortion of lower symmetry was looked for, except any that an order of spins or orbitals brings, so the crystal may be unstable against one.", "The values with spin–orbit coupling rest on a further run, with no atom moved. All the others leave it out.", "The hull is built from a list of measured and predicted phases of these elements, in the same method. Most of those were relaxed by a learned potential and then loosely by DFT, which in a few left the potential's cell as it was.", "The states at the Fermi level are averaged over about 0.1 eV.", "The formation energy is relative to bcc Ba, α-Ga and grey Sn.", "Our list of phases has no other structure of this formula, so none was compared.", "r²SCAN puts grey tin, the reference for Sn, about 0.1 eV per atom too far below white tin, the metal (against the real difference in Mehl et al., arXiv:2010.07168). So a metal's formation energy can be about 0.1 eV too high for each Sn atom, as our fit to measured intermetallics also finds, with a wide scatter. That changes its energy above the hull only where elemental Sn is a competing phase."], "structure": {"cell": {"a": 5.07, "c": 10.483}, "sites": [["Ba", "2a", 0, 0, 0], ["Ga", "4e", 0, 0, 0.379], ["Sn", "4d", 0, 0.5, 0.25]], "relaxed_in": "r²SCAN", "before_relaxation": {"source": "a calculated one from the Alexandria database", "space_group": "I4/mmm", "cell": {"a": 5.113, "c": 10.634}, "sites": [["Ba", "2a", 0, 0, 0], ["Ga", "4e", 0, 0, 0.3787], ["Sn", "4d", 0, 0.5, 0.25]]}}, "values": {"formation_energy_eV_per_atom": -0.429, "energy_above_hull_meV_per_atom": 35, "cohesive_energy_eV_per_atom": 3.28, "band_gap_eV": 0.0, "states_at_fermi_level_per_eV_per_atom": 0.32, "unenhanced_sommerfeld_coefficient_mJ_per_K2_per_mol_of_atoms": 0.76, "density_g_per_cm3": 6.34, "volume_Å3_per_atom": 26.95, "magnetic_order": "none", "formation_energy_with_spin_orbit_eV_per_atom": -0.429, "band_gap_with_spin_orbit_eV": 0.0, "states_at_fermi_level_with_spin_orbit_per_eV_per_atom": 0.32, "dimensions_of_bonding": 3, "is_polar": false, "nearest_neighbours_Å": {"Ga–Ga": 2.54, "Ga–Sn": 2.87, "Ba–Sn": 3.65}, "neighbours": {"Ba": "8 Sn at 3.65 Å and 10 Ga (8 at 3.80 and 2 at 3.97 Å)", "Ga": "1 Ga at 2.54 Å, 4 Sn at 2.87 Å and 5 Ba (4 at 3.80 and 1 at 3.97 Å)", "Sn": "4 Ga at 2.87 Å, 4 Sn at 3.59 Å and 4 Ba at 3.65 Å"}, "lowest_mixture_of_other_formulas": [{"formula": "BaGa4", "space_group": "I4/mmm", "share_of_atoms": 0.5, "formation_energy_eV_per_atom": -0.509, "structure_is_from": "the Materials Project"}, {"formula": "BaSn2", "space_group": "P-3m1", "share_of_atoms": 0.3, "formation_energy_eV_per_atom": -0.696, "structure_is_from": "the Materials Project"}, {"formula": "Sn", "share_of_atoms": 0.2}], "energy_above_that_mixture_meV_per_atom": 35}, "notes_on_the_results": {"notes": ["The relaxed crystal is itself among the listed phases, one from Alexandria.", "No moments survive from a start with parallel spins."]}, "run_times": {"relaxation_and_ground_state": ["The learned potential PET-MAD, first guess at the structure, which DFT may not use (5 atoms): 15 s on 4 vCPUs (AMD EPYC).", "r²SCAN single point, 4 runs (5 atoms): from 6 s (245 k-points, light settings) to 11 s (800 k-points) on 4 vCPUs (AMD EPYC), summing to 32 s.", "r²SCAN relaxation (5 atoms, 288 k-points, 3 steps): 11 s on 4 vCPUs (AMD EPYC).", "r²SCAN single point with band energies (5 atoms, 400 k-points, bands at 153 k-points): 17 s on 4 vCPUs (AMD EPYC).", "r²SCAN single point with density of states (5 atoms, 147 k-points, 1,176-point k-mesh for the density of states): 13 s on 4 vCPUs (AMD EPYC).", "r²SCAN+SOC single point with density of states (5 atoms, 147 k-points, 1,176-point k-mesh for the density of states): 13 s on 16 vCPUs (AMD EPYC).", "Together these used 9.3 vCPU-minutes."]}}